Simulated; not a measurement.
{"material": "amorphous SiO₂/largely crystalline HfO₂ with an oxide layer of 50% Ba and 50% Po", "family": "dipole layers between amorphous silica and largely crystalline hafnia", "design": {"dopant": "Ba", "codopant": "Po", "share": 50}, "added_cations_1e14_per_cm2": {"Ba": 3.63, "Po": 3.63}, "method": "Learned potentials made this structure. NEP89 quenched the two films, and PET-MAD relaxed them, and then, with every mass set to 25 u, melted the middle of the stack at 5000 K, held it at 3200 K for 4.5 ps, cooled it to 1400 K in 9 ps and then to 100 K, and relaxed it. r²SCAN at 500 eV (PAW, Γ point, dipole correction) then relaxed it for up to 12 steps, towards 0.12 eV/Å. Atoms tagged 0 stayed where the potentials put them, and those tagged 2 moved as one body. The undoped stacks' and crystalline oxides' values were calculated beforehand in the DFT code, with the same PAW files. A threshold shift is the vacuum step of a blank, which is the same stack with a layer of HfO₂, less this stack's.", "check_against_measurements": "This method missed its check: for six elements, differences between mean shifts were 0.32 V off, where 0.25 was allowed and predicting no change gives 0.44. That supports a large change's direction, and not its size. The other quantities are unchecked. No measured shift was compared for Ba. No measured shift was compared for Po.", "limits": "There is no silicon channel, gate metal or fixed charge, and the layer was put at the interface by hand. The potentials have no explicit long-range electrostatics. PET-MAD's energies favour large dipoles more than r²SCAN's do, so it probably exaggerates differences between layers. The slab's free faces can set its gap. The melt's height is fixed by an assumed volume for each oxide, which the added thickness mostly repeats.", "note": "This is one small glass. Its step scatters from glass to glass by 0.6 to 1.2 V, depending on the layer, so only the mean of many is a prediction. A state's shares are as the DFT code divides it among the atoms, and another division would give other shares.", "zero_of_the_shifts": "The blank only adds HfO₂ to HfO₂, which should shift nothing, yet its vacuum step lies 0.26 ± 0.05 V from that of the stack with no layer, for an unknown cause. So the zero of these shifts is unsure by about that much, and those from the blank were mostly more negative than the measured ones.", "threshold_shift_of_all_cells_V": {"mean": -1.152, "standard_error": 0.073, "cells": 127, "mean_from_the_stack_with_no_layer": -0.888}, "r2SCAN": {"vacuum_step_hafnia_less_silica_eV": 0.288, "slab_gap_eV": 2.953, "highest_filled_state_shares": {"O": 0.95, "Si": 0.0, "Hf": 0.04, "Ba": 0.01, "Po": 0.01}, "lowest_empty_state_shares": {"O": 0.5, "Si": 0.04, "Hf": 0.01, "Ba": 0.01, "Po": 0.44}, "threshold_shift_V": -2.212, "largest_force_left_eV_per_angstrom": 0.051, "dopants": {"Ba": {"effective_coordination_number": 6.24, "oxygen_bond_angstrom": 2.686, "share_of_its_oxygens_on_Si": 0.36, "share_of_its_oxygens_on_Hf": 0.59}, "Po": {"effective_coordination_number": 3.84, "oxygen_bond_angstrom": 2.091, "share_of_its_oxygens_on_Si": 0.44, "share_of_its_oxygens_on_Hf": 0.5}}, "Si_O_Si_bridges": 43, "oxygens_on_one_Si": 10, "O_O_bonds": 0}, "structure_from_the_learned_potentials": {"cell_angstrom": [10.5, 10.5, 30.0], "elements": "O O O O O Si O Si O O O O Si O Si O Si O Si O O O O Si O Si Si Si O Si O O O Si O Si Si O Si Si O O Si O O Si O Si O O O O O O O Si Si O O O O Si O O O O O O Si O O Si O O O O Hf O Hf Hf Hf Hf O O O O O O O Hf O O O O O O Hf O Hf Hf O O O O O O Hf O O O O Hf O Hf O O O Hf O Hf O O O O Hf O O O O O Hf Hf Hf O O Hf Hf O O Hf O Hf Hf Hf Ba Ba O Ba Po Ba O Po Po O O O O O O O Po O O O", "tags": "11101000101010011001111111101001000111111101001000110011101000000100001011211122222121222121112122121111212211212121222222112212221211111211211211111111111111111111", "positions_angstrom": [[5.035, 1.174, 10.724], [4.127, 3.374, 12.139], [5.874, 2.941, 16.89], [7.817, 4.798, 8.178], [1.292, 5.43, 10.156], [1.522, 1.25, 6.427], [5.402, 3.393, 7.921], [4.64, 0.647, 6.558], [6.132, 9.936, 13.783], [2.52, 8.545, 5.607], [4.247, 4.652, 9.956], [1.077, 5.396, 6.908], [4.812, 0.028, 9.588], [9.558, 6.74, 8.139], [8.636, 4.002, 7.022], [9.535, 0.994, 9.651], [1.972, 6.591, 11.019], [3.071, 0.876, 6.313], [10.462, 2.067, 8.781], [2.609, 7.674, 10.031], [10.411, 9.897, 11.62], [7.436, 6.873, 9.601], [5.594, 0.149, 16.904], [0.199, 4.388, 10.772], [8.087, 0.482, 11.984], [0.477, 8.748, 12.688], [7.155, 0.646, 13.334], [1.106, 8.886, 6.325], [8.501, 3.284, 15.358], [4.436, 5.568, 5.926], [0.708, 10.421, 5.864], [0.556, 2.973, 10.0], [4.964, 9.688, 5.925], [10.241, 6.297, 6.72], [1.336, 2.779, 5.822], [7.046, 8.274, 10.308], [9.096, 1.762, 15.448], [8.357, 9.201, 10.09], [4.326, 4.885, 11.549], [9.078, 10.429, 10.818], [3.13, 5.923, 11.951], [9.27, 5.029, 10.325], [2.011, 4.146, 6.454], [3.734, 1.01, 12.992], [1.316, 8.785, 7.951], [4.153, 4.334, 8.406], [6.238, 1.943, 12.949], [5.995, 3.208, 6.397], [0.04, 7.7, 5.942], [4.352, 5.691, 7.547], [0.032, 1.703, 14.708], [9.914, 8.247, 13.807], [7.597, 3.036, 6.291], [9.241, 5.176, 6.053], [3.215, 10.099, 9.65], [4.82, 1.902, 12.184], [6.273, 6.802, 12.961], [9.753, 3.099, 7.763], [5.686, 5.529, 12.09], [5.626, 4.54, 5.532], [3.855, 8.33, 7.846], [4.02, 8.399, 6.216], [4.667, 7.1, 5.48], [5.421, 1.825, 5.793], [1.115, 1.322, 7.972], [5.774, 9.221, 9.827], [2.792, 3.655, 7.807], [5.012, 0.698, 8.143], [2.661, 8.774, 8.868], [3.067, 4.83, 5.412], [0.267, 4.146, 12.324], [8.626, 5.834, 9.108], [3.663, 8.169, 19.318], [5.707, 0.423, 21.031], [2.22, 2.08, 24.586], [5.995, 8.589, 20.029], [4.124, 9.736, 20.445], [2.309, 1.838, 17.277], [7.469, 8.478, 24.159], [2.218, 5.891, 23.064], [0.469, 8.479, 24.162], [0.469, 3.227, 24.162], [7.469, 7.005, 22.771], [8.963, 8.644, 20.17], [0.468, 9.729, 22.577], [9.207, 5.651, 20.856], [0.47, 1.756, 22.772], [5.72, 7.333, 24.586], [0.47, 4.479, 22.579], [7.468, 4.51, 20.275], [9.217, 9.772, 24.533], [4.571, 7.59, 16.797], [0.484, 2.874, 19.069], [0.612, 5.454, 18.728], [9.218, 2.08, 24.585], [0.392, 0.294, 18.914], [3.97, 8.478, 24.163], [7.468, 1.755, 22.771], [5.706, 1.576, 18.311], [5.718, 5.891, 23.064], [5.103, 7.5, 13.87], [2.216, 0.098, 20.872], [7.426, 0.78, 18.984], [5.809, 5.597, 21.033], [2.218, 7.331, 24.588], [7.024, 5.794, 18.673], [5.718, 0.642, 23.061], [9.219, 7.331, 24.587], [1.137, 5.863, 14.634], [2.205, 5.63, 20.854], [3.967, 4.477, 22.58], [2.284, 6.646, 18.835], [7.468, 9.728, 22.576], [0.34, 4.437, 20.414], [3.967, 9.728, 22.578], [8.267, 3.608, 18.261], [2.216, 9.773, 24.536], [2.218, 0.642, 23.062], [0.469, 7.006, 22.773], [9.219, 0.643, 23.06], [5.719, 2.082, 24.586], [5.718, 4.523, 24.538], [9.232, 0.559, 20.931], [2.691, 3.062, 20.325], [7.469, 3.227, 24.162], [3.969, 1.755, 22.773], [5.75, 3.228, 19.807], [3.968, 7.004, 22.775], [7.466, 4.478, 22.579], [2.216, 4.522, 24.539], [7.463, 9.884, 20.495], [9.219, 5.892, 23.063], [5.536, 7.229, 18.601], [9.347, 1.351, 16.982], [2.731, 5.463, 16.949], [5.755, 9.022, 15.95], [4.161, 4.398, 20.465], [9.218, 4.521, 24.535], [4.024, 0.698, 19.057], [0.274, 9.528, 20.486], [5.719, 9.773, 24.535], [2.106, 1.566, 19.167], [9.28, 1.763, 19.068], [3.969, 3.227, 24.163], [1.234, 1.807, 12.564], [0.807, 3.853, 16.578], [1.779, 9.461, 13.318], [9.315, 7.241, 18.126], [7.278, 4.4, 16.665], [1.348, 10.34, 16.196], [4.155, 5.673, 18.96], [4.061, 9.355, 13.118], [2.74, 6.9, 15.606], [3.78, 9.462, 15.068], [6.734, 7.928, 11.853], [9.009, 3.162, 20.556], [9.242, 5.85, 15.931], [8.057, 0.78, 14.648], [1.63, 7.823, 17.034], [1.033, 7.985, 19.672], [9.655, 6.08, 13.995], [0.864, 7.373, 11.893], [7.438, 6.356, 13.941], [6.914, 8.186, 17.313]]}, "structure_after_r2SCAN": {"cell_angstrom": [10.5, 10.5, 30.0], "elements": "O O O O O Si O Si O O O O Si O Si O Si O Si O O O O Si O Si Si Si O Si O O O Si O Si Si O Si Si O O Si O O Si O Si O O O O O O O Si Si O O O O Si O O O O O O Si O O Si O O O O Hf O Hf Hf Hf Hf O O O O O O O Hf O O O O O O Hf O Hf Hf O O O O O O Hf O O O O Hf O Hf O O O Hf O Hf O O O O Hf O O O O O Hf Hf Hf O O Hf Hf O O Hf O Hf Hf Hf Ba Ba O Ba Po Ba O Po Po O O O O O O O Po O O O", "tags": "11101000101010011001111111101001000111111101001000110011101000000100001011211122222121222121112122121111212211212121222222112212221211111211211211111111111111111111", "positions_angstrom": [[5.101, 1.169, 10.705], [4.191, 3.369, 12.107], [6.247, 3.016, 16.901], [7.817, 4.798, 8.178], [1.342, 5.42, 10.088], [1.522, 1.25, 6.427], [5.402, 3.393, 7.921], [4.64, 0.647, 6.558], [6.325, 9.998, 13.765], [2.52, 8.545, 5.607], [4.27, 4.66, 9.946], [1.077, 5.396, 6.908], [4.832, 0.022, 9.586], [9.558, 6.74, 8.139], [8.636, 4.002, 7.022], [9.56, 0.979, 9.628], [2.005, 6.57, 10.986], [3.071, 0.876, 6.313], [10.462, 2.067, 8.781], [2.653, 7.663, 10.013], [10.506, 9.881, 11.566], [7.446, 6.876, 9.594], [5.973, 0.23, 16.859], [0.248, 4.399, 10.741], [8.208, 0.532, 11.972], [0.594, 8.738, 12.637], [7.304, 0.737, 13.333], [1.106, 8.886, 6.325], [8.846, 3.457, 15.275], [4.436, 5.568, 5.926], [0.708, 10.421, 5.864], [0.576, 2.977, 9.972], [4.964, 9.688, 5.925], [10.241, 6.297, 6.72], [1.336, 2.779, 5.822], [7.068, 8.284, 10.299], [9.354, 1.91, 15.357], [8.393, 9.195, 10.107], [4.368, 4.892, 11.544], [9.149, 10.416, 10.815], [3.155, 5.911, 11.927], [9.312, 5.036, 10.305], [2.011, 4.146, 6.454], [3.863, 0.998, 12.971], [1.316, 8.785, 7.951], [4.153, 4.334, 8.406], [6.349, 1.999, 12.899], [5.995, 3.208, 6.397], [0.04, 7.7, 5.942], [4.352, 5.691, 7.547], [0.26, 1.743, 14.573], [10.057, 8.287, 13.792], [7.597, 3.036, 6.291], [9.241, 5.176, 6.053], [3.23, 10.099, 9.645], [4.92, 1.912, 12.169], [6.377, 6.79, 12.949], [9.753, 3.099, 7.763], [5.72, 5.542, 12.078], [5.626, 4.54, 5.532], [3.855, 8.33, 7.846], [4.02, 8.399, 6.216], [4.667, 7.1, 5.48], [5.421, 1.825, 5.793], [1.115, 1.322, 7.972], [5.805, 9.225, 9.788], [2.792, 3.655, 7.807], [5.012, 0.698, 8.143], [2.661, 8.774, 8.868], [3.067, 4.83, 5.412], [0.382, 4.162, 12.284], [8.626, 5.834, 9.108], [4.025, 8.171, 19.413], [6.063, 0.564, 20.926], [2.593, 2.224, 24.505], [6.379, 8.765, 19.85], [4.488, 9.834, 20.387], [2.589, 1.894, 17.146], [7.843, 8.621, 24.078], [2.591, 6.035, 22.983], [0.842, 8.622, 24.081], [0.843, 3.371, 24.08], [7.843, 7.148, 22.69], [9.328, 8.778, 20.139], [0.842, 9.873, 22.496], [9.554, 5.792, 20.763], [0.843, 1.9, 22.691], [6.094, 7.476, 24.504], [0.843, 4.623, 22.498], [7.828, 4.633, 20.222], [9.59, 9.915, 24.452], [4.735, 7.767, 16.84], [0.871, 2.963, 19.06], [0.929, 5.556, 18.668], [9.592, 2.224, 24.504], [0.726, 0.386, 18.805], [4.343, 8.621, 24.082], [7.842, 1.899, 22.69], [6.052, 1.648, 18.307], [6.092, 6.035, 22.982], [5.25, 7.519, 13.881], [2.576, 0.225, 20.78], [7.809, 0.894, 18.895], [6.183, 5.775, 20.922], [2.592, 7.475, 24.507], [7.355, 5.86, 18.56], [6.091, 0.786, 22.98], [9.592, 7.474, 24.506], [1.345, 5.971, 14.582], [2.567, 5.705, 20.752], [4.34, 4.621, 22.499], [2.618, 6.722, 18.825], [7.842, 9.872, 22.495], [0.651, 4.558, 20.355], [4.34, 9.871, 22.497], [8.703, 3.766, 18.187], [2.59, 9.916, 24.455], [2.592, 0.786, 22.981], [0.843, 7.149, 22.692], [9.592, 0.786, 22.979], [6.092, 2.225, 24.505], [6.092, 4.667, 24.457], [9.602, 0.702, 20.84], [3.2, 3.112, 20.134], [7.842, 3.371, 24.081], [4.342, 1.899, 22.692], [6.167, 3.338, 19.761], [4.342, 7.148, 22.694], [7.84, 4.622, 22.498], [2.589, 4.666, 24.458], [7.83, 10.02, 20.429], [9.593, 6.036, 22.982], [5.845, 7.301, 18.557], [9.658, 1.489, 16.882], [3.01, 5.53, 16.885], [5.98, 9.096, 15.925], [4.552, 4.505, 20.391], [9.592, 4.664, 24.454], [4.357, 0.714, 18.928], [0.64, 9.656, 20.418], [6.093, 9.917, 24.454], [2.473, 1.637, 19.051], [9.64, 1.885, 19.001], [4.342, 3.371, 24.082], [1.387, 1.794, 12.456], [1.082, 3.925, 16.564], [1.964, 9.394, 13.172], [9.644, 7.366, 18.114], [7.59, 4.516, 16.666], [1.499, 10.43, 16.152], [4.507, 5.724, 18.842], [4.236, 9.375, 13.141], [2.949, 6.989, 15.603], [3.944, 9.548, 15.045], [6.727, 7.95, 11.828], [9.364, 3.283, 20.497], [9.443, 6.001, 15.935], [8.237, 0.97, 14.6], [1.828, 7.908, 16.988], [1.396, 8.103, 19.624], [9.859, 6.113, 14.017], [0.863, 7.343, 11.817], [7.603, 6.302, 13.803], [7.192, 8.166, 17.137]]}, "run_times": ["melt and quench of 2 cells with the learned potential PET-MAD, 64 runs (164 atoms): 2,503 to 6,316 s each on 4 vCPUs (AMD EPYC, Intel Xeon).", "r²SCAN relaxation, 127 runs (164 atoms): 469 to 2,619 s each on 16 vCPUs (AMD EPYC, Intel Xeon).", "HSE06 single point, 4 runs (164 atoms): 750 to 1,124 s each on 16 vCPUs (AMD EPYC, Intel Xeon)."]}